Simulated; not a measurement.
{"formula": "Cs2K3NiAs2", "space_group": "P6_3/mmc", "property": "effective masses", "method": {"name": "r²SCAN+rVV10 without spin–orbit coupling or phonons, as the bare bands' conductivity masses, averaged over each edge's carriers at 300 K", "program": "The DFT code and BoltzTraP2 26.3.1", "known_error": "Our tests don't cover masses that fail their checks, or that are from a gap under 0.1 eV."}, "notes": ["Carrier masses, by BoltzTraP2 on the DFT code's bands in r²SCAN+rVV10 without spin–orbit coupling, whose gap is 0.07 eV. They are averaged over the carriers in all of a band edge's valleys at 300 K, with one relaxation time, and over magnetic domains. The figures in these notes are only a guide, and aren't given as values.", "The remaining notes are on the crystal's structure and ground state.", "r²SCAN+rVV10 can choose the wrong magnetic order, or give one to a crystal that really has none."], "caution": "Some of these results are doubtful; see the notes after them.", "structure": {"cell": {"a": 5.749, "c": 20.003}, "sites": [["Cs", "4f", "1/3", "2/3", 0.0514], ["K", "2c", "1/3", "2/3", 0.25], ["K", "4e", 0, 0, 0.1592], ["Ni", "2d", "1/3", "2/3", 0.75], ["As", "4f", "1/3", "2/3", 0.6365]], "relaxed_in": "r²SCAN+rVV10", "starting_structure": "a calculated one, made by putting other elements into a structure from the Materials Project or the Crystallography Open Database and relaxing it with the learned potential PET-OMat"}, "values": {"electron_mass_mₑ": null, "hole_mass_mₑ": null}, "ground_state": {"method": "r²SCAN+rVV10", "program": "dft", "energy_above_hull_meV_per_atom": 49, "magnetic_order": "antiferromagnetic", "kind_of_order_is_decided_in_this_method": false}, "notes_on_the_results": {"notes": ["Electrons, whose edge lies at Γ: 0.53 mₑ in the ab plane and 0.52 along c, with a harmonic mean of 0.53. Their density-of-states mass, with all bands and valleys, is 0.48 mₑ. At the edge's own wavevector, the next band of its spin lies 0.36 eV higher. Among the states within 0.1 eV of the edge, that vertical distance falls to about 0.21 eV.", "Holes, whose edge lies at M: 2.32 mₑ in the ab plane and 11.6 along c, with a harmonic mean of 3.17. Their density-of-states mass, with all bands and valleys, is 2.53 mₑ. At the edge's own wavevector, the next band of its spin lies 0.38 eV lower. Among the states within 0.1 eV of the edge, that vertical distance falls to about 0.34 eV.", "With a gap under 0.1 eV the masses are unsure, since a slight error in the levels could close it, or change a light mass greatly.", "The remaining notes are on the crystal's structure and ground state.", "The magnetic order is undecided, since the lowest states are too close to rank with confidence.", "A distortion to a lower symmetry strains the crystal by up to 0.2% and shifts atoms by up to 0.08 Å, which is averaged out in the structure that is given.", "Calculated moments can open a gap as narrow as this crystal's in one that is really a metal, as r²SCAN's do in TaSe₂, though a real gap may also be wider."]}, "run_times": {"this_property": ["r²SCAN+rVV10 single point with band energies, 6 runs (16 atoms, 168 k-points, spin-polarised): from 91 s (bands at 42 k-points) to 8.1 min (bands at 320 k-points) on 16 vCPUs (Intel Xeon), summing to 23 min.", "BoltzTraP2, band interpolation and Boltzmann transport (16 atoms, 10 bands, 258 irreducible k-points): 8 s on 4 vCPUs (AMD EPYC).", "Together these used 6.2 vCPU-hours."]}}